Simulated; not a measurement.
{"formula": "Mn3Fe", "space_group": "Amm2", "property": "orbital make-up of the electronic states", "method": {"name": "r²SCAN, with Löwdin's projections of the states", "program": "our DFT code", "known_error": "In our tests on 61 crystals, our DFT code and VASP agreed within 0.05 eV on a centre and 1 point on a share nine times in ten, but another choice of orbitals often changes a share by 10 to 60% of itself, and typically moves a centre by 0.1 eV, or by 0.3 for an early metal's d and 0.7 for a metal's p."}, "notes": ["Our DFT code projects the states on free atoms' orbitals, made orthogonal by Löwdin's method, and our own script averages over energy, so counts and shares are approximate.", "A shell's centre is the mean energy of the middle 80% of its filled states, over all its element's atoms, and its marks are the means around their 10% and 90% points. Its count includes its share of the bonds, so a formally empty shell has one too.", "Energies are from the Fermi level, and states are counted down to −12 eV. A shell may have gaps between its marks, so its centre is a mean and needn't be a level. Weight in a distant band can pull a mark far out, and the centre too.", "Densities of states are of both spins, and are converged to about 5%, except beside narrow peaks and in dips. Those at the Fermi level are averaged over about 0.1 eV, so beside a steep edge they take in its tail.", "The rest of the states lies in shells that aren't named, such as most elements' outer s, or in no orbital, as between the atoms. Most metals' empty p shells aren't projected on, so their neighbours' counts and shares take in part of that weight.", "The remaining notes are on the crystal's structure and ground state.", "r²SCAN puts the magnetic metals Cr, Fe and Co too low in energy beside many of their compounds, so one that has been made can seem unstable, most of all where that element is among its competing phases.", "r²SCAN can give a metal moments that are too large, or that the real one lacks, and can choose the wrong order.", "r²SCAN's large moments on Mn made several metals' volumes over 5% too large in our tests."], "structure": {"cell": {"a": 8.544, "b": 2.651, "c": 4.699}, "sites": [["Mn", "2a", 0, 0, 0], ["Mn", "4c", 0.2605, 0, 0.3673], ["Fe", "2b", 0.5, 0, 0.0431]], "relaxed_in": "r²SCAN", "starting_structure": "a calculated one from the Alexandria database"}, "values": {"filled_shells": {"Mn 3d": {"electrons_per_atom": 5.6, "centre_eV": -3.15, "lower_mark_eV": -4.6, "upper_mark_eV": -1.0}, "Fe 3d": {"electrons_per_atom": 6.8, "centre_eV": -2.3, "lower_mark_eV": -4.1, "upper_mark_eV": -0.4}}, "states_at_the_fermi_level_per_eV_per_atom": 0.96, "mean_states_per_eV_per_atom_in_ranges_from_the_fermi_level": {"−1.5 to 0 eV": 0.92, "−0.3 to 0 eV": 1.08, "0 to 0.3 eV": 0.77, "0 to 1.5 eV": 1.03}, "shares_at_the_fermi_level_percent": {"Mn 3d": 53, "Fe 3d": 28, "the rest": 19}, "states_at_the_fermi_level_per_eV_per_atom_of_its_element": {"Mn 3d": 0.68, "Fe 3d": 1.07}}, "ground_state": {"method": "r²SCAN", "program": "our DFT code", "energy_above_hull_meV_per_atom": 150, "magnetic_order": "antiferromagnetic"}, "notes_on_the_results": {"notes": ["Within 1.5 eV of the Fermi level the density of states, per eV and atom and averaged over about 0.1 eV, is highest (1.33) at +0.80 eV. Within 1.5 eV of the Fermi level it is lowest (0.51) at −1.45 eV.", "The remaining notes are on the crystal's structure and ground state.", "The crystal's relaxation began in space group P-6m2 with 4 atoms in the primitive cell, and didn't keep that symmetry.", "Another structure of this formula, one built by analogy with a form of FeNi₃, in space group P4/mmm, lies 101 meV per atom below the crystal."]}, "run_times": {"this_property": ["Our DFT code, r²SCAN single point with density of states (8 atoms, 416 k-points, 2,800-point k-mesh for the density of states, spin-polarised): 47 s on 16 vCPUs (AMD EPYC)."]}}